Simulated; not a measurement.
{"formula": "InS", "space_group": "R3m", "property": "refractive index and optical absorption", "method": {"name": "r²SCAN by independent particles, moved to HSE06's gap, without excitons, local fields, phonons or spin–orbit coupling", "program": "dft", "known_error": "In our tests on 54 crystals with direct gaps over 1.2 eV, it missed the refractive index measured below the gap by 3% on average, while Abbe numbers were about a quarter too high, and absorption near the edge was often only half the measured."}, "notes": ["Local fields would lower the index and the absorption most for light polarised perpendicular to its layers. In our tests on four layered semiconductors, that index less the one within the layers was 0.2 to 0.6 too high, so a large birefringence may be half the real one, and a small one many times too small or of the wrong sign.", "The onsets share the error of HSE06's gap. In our tests on 150 semiconductors to which it gave 1 to 4 eV, HSE06 missed the measured gap by 0.3 eV on average, and was up to about 1 eV too narrow in ionic ones.", "Coordinates of k are in the reciprocal axes of the conventional cell."], "caution": "Some of these results are doubtful; see the notes after them.", "values": {"refractive_index_at_long_wavelengths": 3.15, "electronic_permittivity": 9.93, "refractive_index_at_589_nm": 4.5, "refractive_index_at_589_nm_by_polarisation": {"across c": 4.46, "along c": 4.58}, "birefringence_at_long_wavelengths": 0.215, "birefringence_at_589_nm": 0.115, "abbe_number": null, "onset_of_direct_absorption_at_1_per_μm_eV": 1.91, "onset_above_band_gap_eV": 0.75, "onset_of_direct_absorption_at_10_per_μm_eV": 2.09, "direct_absorption_at_589_nm_per_μm": 12, "efficiency_of_an_ideal_solar_cell_0.5_μm_thick_by_direct_absorption_percent": 13.8}, "structure": {"cell": {"a": 3.824, "c": 22.914}, "sites": [["In", "3a", 0, 0, 0], ["In", "3a", 0, 0, 0.1778], ["S", "3a", 0, 0, 0.3916], ["S", "3a", 0, 0, 0.5964]], "relaxed_in": "r²SCAN", "starting_structure": "a calculated one from the Alexandria database"}, "ground_state": {"method": "r²SCAN", "program": "dft", "energy_above_hull_meV_per_atom": 98, "magnetic_order": "none"}, "notes_on_the_results": {"notes": ["Every transition is moved up by 0.26 eV, which makes the least direct gap 1.76 eV, as in HSE06. The band gap in HSE06 is 1.16 eV, and without phonons nothing is absorbed between the two.", "The transition across r²SCAN's least direct gap, at the zone-boundary point k = (0, 0, 1.5), is allowed: its Kane energy 2|p|²/m is 4.15 eV, as a mean over polarisations (0.00 across c and 12 along c).", "Some polarisation reaches 1 per μm at 1.78 eV, and at 2.02 eV all of them do, a spread of 0.24 eV. By axis, it is first reached at 2.02 eV across c and 1.78 eV along c.", "Up to 9 eV, the mean ε₂, smoothed, has peaks of 12 at 2.6 eV, 12 at 4.9 eV and 10 at 5.8 eV.", "Light of 589 nm lies above the direct gap, so the index there is the real part of a complex one, which we haven't tested and which can change fast with the wavelength. The mean index rises by 0.0760 from 656 to 486 nm, for an Abbe number of 45.9, which doesn't count, since the crystal absorbs at or near those wavelengths.", "Sunlight (AM1.5G) offers 42.0 mA/cm² above the band gap of 1.16 eV, of which a film 500 nm thick on a mirror, with no reflection at its front, absorbs 17.8 by direct transitions. With only the radiative loss of a perfect absorber with that gap, a film's efficiency would be 13.8%. With so indirect a gap a real film also absorbs with a phonon's help, as silicon does, and could be far more efficient.", "Spin–orbit coupling, which is left out, narrows the band gap by 0.09 eV, and may move the onsets by as much.", "The remaining notes are on the crystal's structure and ground state.", "The crystal lies 98 meV per atom above another structure of this formula, one built by analogy with a form of InSe, in space group P6_3/mmc.", "Another structure of this formula, a measured one (COD 1540925) in space group Pnnm, lies 94 meV per atom below the crystal.", "At its size, the gap in r²SCAN is typically 20 to 40% too narrow, by our tests, and can be under half the real one."]}, "run_times": {"this_property": ["HSE06 single point with band energies (4 atoms, 196 k-points, bands at 7 k-points): 18 s on 16 vCPUs (AMD EPYC).", "r²SCAN single point with independent-particle optics, 2 runs (4 atoms, 432 k-points): 8 s (1 k-point for the optics, 7 empty bands) and 2.8 min (19 empty bands) on 4 vCPUs (AMD EPYC).", "Together these used 16 vCPU-minutes."]}}